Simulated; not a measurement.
{"material": "amorphous Zr₂Al₂O₇", "defect": "P in place of O", "method": "These results are calculated by density functional theory, in the hybrid HSE06 unless a key names another functional. The film is modelled by 6 periodic cells, with no surface, which were chosen from 8 for a low energy and a wide gap. First the learned potential PET-MAD-S 1.6 quenched them from the melt at about 60 K/ps, with springs to keep hot anions from pairing. r²SCAN then aged each by keeping whichever of over 100 local disturbances lowered it, and r²SCAN+rVV10 relaxed it to zero stress. Plain r²SCAN then relaxed its atoms once more. Each site is a random O atom of a cell. The film only relaxes about the defect, and isn't melted or annealed with it, so an impurity that was there during growth may be bonded otherwise. Our plane-wave PAW DFT code relaxed each charge at fixed volume and spin, first in r²SCAN (500 eV) from distorted starts and from the neighbouring charges' structures, and then in HSE06 (450 eV) from the best of those, at Γ. Spin–orbit coupling and zero-point motion are left out. Charged cells have Kumagai and Oba's correction, and vertical levels that of Gake et al., both in our own code, with the film's dielectric constants from perturbation theory in r²SCAN, at Γ in one to three of its cells.", "known_error": "In our tests, mostly on vacancies, H and main-group guests in oxides and nitrides, a site's thermodynamic level in HSE06 moved by 0.05 eV in VASP at the same structures (root mean square), by 0.2 in a cell four times as large, and by 0.2 with 60% more starts, which moved a mean of six sites by 0.1. Most hardly moved, and a few by 1 eV or more. Those starts moved HSE06's vertical levels by 0.4 eV, and formation energies in both HSE06 and r²SCAN by 0.2, apart from two sites in Si₃N₄. Where we compared them, HSE06's gaps of such cells lay from about 1.5 eV under measured ones (SiO₂ and AlN) to about 1 over (Nb₂O₅), so whether a level near an edge is in a real film's gap isn't settled.", "check_against_measurements": "In HSE06, eleven vertical levels in amorphous oxides were 0.9 eV from measured absorption, photoemission and detrapping energies (root mean square), which misses our bar of 0.6, though an absorption also has the attraction that these leave out. The error in a change was 1.2 eV, against 2.1 for predicting none. HSE06's thermodynamic levels in two silicate glasses failed against redox potentials in melts: under 80% of pairs were in order, and changes were worse than predicting none. A melt compensates each charge and these cells don't, and the errors follow the defect's charge, by about 1 eV for each unit.", "definitions": "A level is the Fermi level at which two relaxed charges are equal in energy, whatever barrier lies between them. A vertical level keeps the atoms of its first charge, and has no attraction between electron and hole. Each method's edges are its own highest filled and lowest empty levels of the same cell with nothing added. They can be tail states, and they and the film's own traps can lie on the miscoordinated atoms that a fast quench leaves. U is the level at which a charge gains an electron less that at which it loses one. It is given only at sites where every carrier is on or beside the defect, so its mean needn't be the difference of the mean levels. A carrier counts as spread if under about half of it lies in a sphere of 15 atoms' volume. So small a cell can't hold a shallow, hydrogen-like state. A state with no unpaired electron is spin-restricted. Each method has its own state of each charge, which is the lowest that it found, except that one with a spread carrier has to be 0.7 eV lower to count, and one with a carrier trapped elsewhere 0.5 eV. Charges that weren't tried can be lower, as the film itself can trap further carriers. A bond is any contact within 0.45 Å of the covalent radii's sum that no third atom bridges at over 80°. Formation energies have the Fermi level at the method's own valence edge, and exchange atoms with black P and O₂ molecules. They leave out what the glass itself gained, where undoing the defect shows a gain. An atom's spin or share is that in its Voronoi cell.", "charges_tried": ["+1", "0", "−1"], "site": "2 of 6", "place_angstrom": [11.07, 1.51, 10.19], "bonds_of_the_O_that_was_there_in_r2scan": "Al at 1.84, Al at 1.86, Zr at 2.21, Zr at 2.34 Å", "the_host_cells_atoms_by_number_of_bonds_in_r2scan": {"Al": {"4": 7, "5": 10, "6": 3}, "O": {"2": 1, "3": 44, "4": 24, "5": 1}, "Zr": {"5": 1, "6": 4, "7": 10, "8": 5}}, "structure_before_relaxing_made_from_the_r2scan_host": {"lattice_angstrom": [[10.906, -0.056, -0.169], [-0.057, 10.584, 0.031], [-0.17, 0.031, 10.558]], "positions_angstrom": {"Al1": [3.55, 3.93, 9.39], "Al2": [6.1, 5.06, 1.66], "Al3": [6.37, 8.73, 8.16], "Al4": [2.34, 6.41, 5.36], "Al5": [7.37, 2.56, -0.12], "Al6": [3.26, 8.27, 7.89], "Al7": [9.19, 10.02, 7.3], "Al8": [7.34, 7.09, 10.39], "Al9": [6.21, 3.18, 7.43], "Al10": [3.85, 9.82, 2.45], "Al11": [1.69, 1.82, 9.35], "Al12": [5.55, 7.2, 3.31], "Al13": [10.15, 10.46, 10.35], "Al14": [8.52, 5.2, 7.94], "Al15": [10.39, 1.71, 5.35], "Al16": [9.75, 10.48, 2.83], "Al17": [2.32, 9.44, 0.17], "Al18": [3.51, 9.02, 5.2], "Al19": [0.51, 7.87, 9.12], "Al20": [1.7, 11.08, 6.83], "O21": [8.63, 7.05, 11.61], "O22": [9.28, 9.27, 5.56], "O23": [7.06, 4.76, 7.01], "O24": [3.32, 0.02, 4.25], "O25": [10.43, 8.75, 7.73], "O26": [4.67, 5.93, 2.3], "O27": [8.99, 6.41, 6.73], "O28": [6.18, 1.02, -0.25], "O29": [7.41, 1.8, 1.68], "O30": [6.36, 7.21, 7.3], "O31": [5.49, 0.22, 2.3], "O32": [6.04, 6.27, 0.26], "O33": [1.94, 3.55, 8.69], "O34": [9.99, 4.17, 8.03], "O35": [9.24, 3.93, 2.27], "O36": [2.39, 9.46, 6.8], "O37": [4.09, 9.04, 0.71], "O38": [6.7, 1.2, 4.71], "O39": [6.93, 7.88, 4.49], "O40": [4.21, 8.38, 3.57], "O41": [0.64, 4.02, 0.69], "O42": [9.15, 10.62, 1.08], "O43": [0.5, 9.16, -0.08], "O44": [4.7, 9.33, 8.39], "O45": [0.96, 0.86, 5.25], "O46": [6.14, 3.69, 0.49], "O47": [4.06, 6.75, 8.67], "O48": [0.84, 3.34, 3.15], "O49": [7.54, 2.78, 8.6], "O50": [1.65, 8.02, 4.74], "O51": [10.92, 3.38, 5.59], "O52": [9.26, 1.2, 6.61], "O53": [9.32, 6.59, 4.29], "O54": [0.67, 1.4, 7.9], "O55": [0.88, 6.72, 7.64], "O56": [3.35, 5.02, 0.09], "O57": [2.49, 0.24, 9.57], "O58": [-0.05, 6.53, 10.08], "O59": [3.41, 3.38, 2.35], "O60": [6.54, 8.3, 1.95], "O61": [11.32, 0.77, 2.28], "O62": [7.11, 5.95, 2.95], "O63": [2.27, 8.2, 9.41], "O64": [4.89, 4.11, 8.3], "O65": [5.38, 5.88, 4.95], "O66": [2.07, 9.42, 2.02], "O67": [2.35, 6.92, 1.37], "O68": [2.64, 5.55, 3.83], "O69": [3.66, 2.33, 10.12], "O70": [8.97, 2.99, 10.47], "O71": [9.2, 0.17, 8.93], "O72": [9.46, 1.5, 3.8], "O73": [3.62, 7.45, 6.23], "O74": [7.02, 8.71, 9.83], "O75": [3.27, 2.56, 4.76], "O76": [5.43, 3.31, 5.74], "O77": [3.28, 1.29, 7.22], "O78": [8.42, 4.11, 4.71], "O79": [0.2, 5.95, 2.46], "O80": [8.19, 5.76, 9.53], "O81": [10.3, 8.76, 2.85], "O82": [5.84, 3.52, 2.98], "O83": [8.05, 9.89, 3.18], "O84": [5.15, 9.82, 5.7], "O85": [5.7, 1.45, 7.48], "O86": [7.44, 9.72, 7.21], "O87": [2.92, 5.02, 6.4], "O88": [0.59, 5.84, 5.43], "O89": [3.26, 0.96, 1.84], "Zr90": [4.24, 4.26, 4.19], "Zr91": [4.08, 6.97, 0.2], "Zr92": [8.42, 7.77, 2.87], "Zr93": [4.92, 5.83, 7.11], "Zr94": [7.63, 2.58, 3.56], "Zr95": [2.12, 1.52, 3.42], "Zr96": [1.18, 7.86, 2.78], "Zr97": [10.49, 2.47, 1.46], "Zr98": [7.51, 5.91, 5.24], "Zr99": [4.69, 1.32, 5.65], "Zr100": [6.97, 10.15, 1.22], "Zr101": [7.13, 9.82, 5.18], "Zr102": [10.48, 7.59, 5.98], "Zr103": [9.57, 2.16, 8.51], "Zr104": [4.47, 0.68, 8.89], "Zr105": [0.96, 4.65, 7.22], "Zr106": [4.93, 2.12, 1.46], "Zr107": [10.36, 4.63, 3.93], "Zr108": [2.13, 4.92, 1.82], "Zr109": [9.77, 5.38, 10.95], "P110": [11.07, 1.51, 10.19]}}, "gap_in_hse06_ev": 5.45, "gap_in_r2scan_ev": 4.21, "levels": [{"charges": "+1/0", "above_valence_edge_in_hse06_ev": 4.65, "below_conduction_edge_in_hse06_ev": 0.79, "above_valence_edge_in_r2scan_ev": 3.72}, {"charges": "0/−1", "above_valence_edge_in_hse06_ev": 3.39, "below_conduction_edge_in_hse06_ev": 2.06, "above_valence_edge_in_r2scan_ev": 2.59}, {"charges": "+1/−1", "above_valence_edge_in_hse06_ev": 4.02, "below_conduction_edge_in_hse06_ev": 1.43, "above_valence_edge_in_r2scan_ev": 3.16}], "vertical_levels": [{"from_charge": "0", "to_charge": "+1", "above_valence_edge_in_hse06_ev": 2.12, "below_conduction_edge_in_hse06_ev": 3.32}, {"from_charge": "0", "to_charge": "−1", "above_valence_edge_in_hse06_ev": 4.87, "below_conduction_edge_in_hse06_ev": 0.57}, {"from_charge": "−1", "to_charge": "0", "above_valence_edge_in_hse06_ev": 1.94, "below_conduction_edge_in_hse06_ev": 3.51}], "u_by_charge_in_hse06_ev": {"0": -1.27}, "states_in_hse06": [{"charge": "+1", "unpaired_electrons": 0, "carriers": "on or beside the defect", "lowest_of_the_charges_tried_at_fermi_levels": "below 4.02 eV", "formation_energy_in_r2scan_ev": 2.06, "correction_included_in_hse06_ev": 0.08, "bonds_of_the_added_P": "O at 1.70, Al at 2.39, Zr at 2.74, Zr at 2.98, Zr at 3.19 Å", "new_bonds_between_anions": ["O41–P110 at 1.70 Å"], "unpaired_electrons_tried_in_either_method": [0, 2], "starts": {"HSE06": 2, "r²SCAN": 27}, "largest_force_ev_per_angstrom": 0.026, "relaxed_positions_of_atoms_that_moved_over_0.15_angstrom": {"Al1": [3.51, 4.28, 9.22], "Al2": [6.33, 5.35, 1.18], "Al3": [6.67, 8.73, 7.92], "Al5": [7.24, 2.56, -0.37], "Al6": [2.78, 7.93, 7.8], "Al7": [9.29, 10.05, 7.09], "Al8": [7.5, 7.21, 10.48], "Al11": [2.06, 2.03, 9.14], "Al12": [5.15, 7.04, 3.57], "Al13": [9.21, 9.35, 10.18], "Al14": [8.39, 4.88, 8.14], "Al15": [10.37, 1.97, 5.5], "Al16": [10.11, 9.99, 3.71], "Al17": [1.93, 9.58, 0.04], "Al18": [3.21, 9.03, 5.23], "O21": [9.23, 7.59, 11.14], "O22": [10.12, 9.6, 5.42], "O24": [2.97, -0.12, 4.11], "O25": [10.25, 8.56, 7.63], "O26": [5.07, 6.21, 2.07], "O27": [9.28, 6.04, 6.89], "O28": [6.16, 1.1, -0.05], "O29": [7.55, 1.67, 2.26], "O30": [6.39, 7.31, 6.93], "O31": [5.7, -0.47, 2.97], "O32": [6.03, 6.48, -0.21], "O33": [1.94, 3.85, 8.49], "O34": [9.89, 3.92, 8.37], "O35": [9.55, 3.9, 2.0], "O37": [4.45, 9.08, 0.81], "O38": [6.66, 1.07, 4.97], "O39": [6.8, 7.67, 4.02], "O40": [3.84, 8.24, 3.56], "O41": [0.66, 4.15, 0.51], "O42": [8.92, 10.42, 0.96], "O43": [0.26, 9.14, -0.31], "O44": [5.11, 9.32, 8.52], "O45": [1.0, 1.22, 5.4], "O47": [3.73, 6.51, 8.66], "O48": [0.95, 3.5, 3.48], "O49": [7.53, 3.07, 8.54], "O51": [10.65, 3.63, 5.89], "O52": [9.36, 1.26, 6.72], "O53": [9.25, 6.91, 4.45], "O54": [0.73, 1.32, 8.14], "O55": [1.22, 6.99, 7.51], "O56": [3.61, 4.66, 0.39], "O57": [2.58, 0.35, 9.77], "O58": [-0.01, 6.2, 9.59], "O59": [3.23, 3.42, 2.63], "O60": [7.15, 8.41, 1.31], "O61": [11.04, 0.66, 2.82], "O62": [7.92, 5.95, 1.69], "O64": [4.9, 4.22, 8.18], "O66": [2.11, 9.45, 1.79], "O67": [2.43, 6.79, 1.25], "O68": [2.78, 5.77, 3.7], "O69": [3.76, 2.51, 9.76], "O70": [8.74, 2.32, 10.52], "O71": [9.16, -0.01, 8.82], "O72": [9.37, 2.28, 4.05], "O74": [7.74, 8.51, 9.31], "O75": [3.36, 2.36, 4.85], "O76": [5.64, 3.18, 5.65], "O77": [3.23, 1.23, 7.42], "O78": [8.14, 4.51, 4.49], "O80": [8.2, 5.63, 9.71], "O81": [10.57, 8.53, 2.85], "O82": [5.67, 3.52, 2.98], "O83": [8.34, 9.75, 3.42], "O84": [4.86, 9.79, 5.69], "O85": [5.66, 1.52, 7.66], "O86": [7.64, 9.53, 6.65], "O87": [3.26, 4.96, 6.1], "O89": [3.74, 1.07, 1.97], "Zr90": [4.15, 4.15, 4.37], "Zr91": [4.15, 7.23, 0.19], "Zr92": [8.63, 7.75, 2.56], "Zr94": [7.23, 2.74, 3.99], "Zr96": [1.52, 7.8, 2.78], "Zr97": [9.61, 1.85, 1.87], "Zr98": [7.62, 6.18, 5.48], "Zr99": [4.68, 1.24, 5.87], "Zr100": [6.93, 10.38, 1.48], "Zr101": [6.69, 9.68, 4.78], "Zr102": [10.65, 7.62, 5.86], "Zr103": [9.73, 1.89, 8.74], "Zr104": [4.53, 0.49, 9.07], "Zr105": [0.45, 4.94, 7.57], "Zr106": [4.51, 2.76, 1.22], "P110": [11.67, 2.44, 10.93]}}, {"charge": "0", "unpaired_electrons": 1, "carriers": "on or beside the defect", "formation_energy_in_r2scan_ev": 5.79, "bonds_of_the_added_P": "Al at 2.34, Zr at 2.67, Zr at 2.86, Zr at 3.01 Å", "atoms_with_most_spin": [{"atom": "P110", "spin": 0.63}, {"atom": "O41", "spin": 0.12, "from_the_added_atom_angstrom": 2.4, "bonds": "Zr at 1.92, Zr at 1.99 Å"}], "other_minima": [{"uncorrected_energy_over_this_in_hse06_ev": -0.13, "unpaired_electrons": 1, "carriers": "some trapped elsewhere in the film"}], "unpaired_electrons_tried_in_either_method": [1], "starts": {"HSE06": 3, "r²SCAN": 30}, "largest_force_ev_per_angstrom": 0.018, "relaxed_positions_of_atoms_that_moved_over_0.15_angstrom": {"Al1": [3.49, 4.25, 9.23], "Al2": [6.32, 5.35, 1.19], "Al3": [6.7, 8.71, 7.92], "Al5": [7.26, 2.57, -0.37], "Al6": [2.8, 7.95, 7.81], "Al7": [9.3, 10.06, 7.11], "Al8": [7.51, 7.18, 10.48], "Al11": [2.08, 1.98, 9.18], "Al12": [5.15, 7.04, 3.57], "Al13": [9.22, 9.34, 10.19], "Al14": [8.37, 4.84, 8.15], "Al15": [10.38, 1.97, 5.52], "Al16": [10.09, 9.97, 3.72], "Al17": [1.91, 9.64, 0.04], "Al18": [3.22, 9.02, 5.23], "O21": [9.24, 7.58, 11.15], "O22": [10.12, 9.6, 5.43], "O23": [6.95, 4.88, 7.01], "O24": [3.01, -0.1, 4.13], "O25": [10.26, 8.57, 7.63], "O26": [5.06, 6.19, 2.08], "O27": [9.26, 6.02, 6.89], "O28": [6.2, 1.09, -0.08], "O29": [7.56, 1.67, 2.26], "O30": [6.39, 7.31, 6.92], "O31": [5.72, -0.5, 2.99], "O32": [6.03, 6.47, -0.2], "O33": [1.92, 3.82, 8.51], "O34": [9.88, 3.87, 8.36], "O35": [9.51, 3.91, 2.04], "O37": [4.48, 9.02, 0.85], "O38": [6.68, 1.07, 4.94], "O39": [6.8, 7.66, 4.02], "O40": [3.84, 8.24, 3.57], "O41": [0.66, 4.3, 0.53], "O42": [8.91, 10.41, 0.96], "O43": [0.26, 9.12, -0.31], "O44": [5.15, 9.3, 8.53], "O45": [1.02, 1.23, 5.4], "O47": [3.75, 6.53, 8.64], "O48": [0.92, 3.46, 3.46], "O49": [7.49, 3.1, 8.55], "O51": [10.66, 3.64, 5.89], "O52": [9.41, 1.26, 6.76], "O53": [9.24, 6.93, 4.46], "O54": [0.78, 1.3, 8.14], "O55": [1.25, 7.0, 7.49], "O56": [3.64, 4.69, 0.37], "O57": [2.69, 0.27, 9.66], "O58": [-0.06, 6.2, 9.47], "O59": [3.19, 3.4, 2.57], "O60": [7.17, 8.4, 1.3], "O61": [11.0, 0.66, 2.89], "O62": [7.9, 5.96, 1.7], "O64": [4.87, 4.2, 8.16], "O66": [2.13, 9.46, 1.79], "O67": [2.4, 6.8, 1.24], "O68": [2.76, 5.77, 3.71], "O69": [3.76, 2.49, 9.77], "O70": [8.76, 2.35, 10.53], "O71": [9.16, -0.01, 8.83], "O72": [9.36, 2.28, 4.08], "O74": [7.76, 8.48, 9.3], "O75": [3.35, 2.38, 4.8], "O76": [5.63, 3.19, 5.62], "O78": [8.13, 4.52, 4.49], "O80": [8.2, 5.61, 9.72], "O81": [10.57, 8.54, 2.84], "O82": [5.65, 3.52, 2.97], "O83": [8.33, 9.74, 3.42], "O84": [4.88, 9.78, 5.69], "O86": [7.66, 9.53, 6.66], "O87": [3.25, 4.95, 6.1], "O89": [3.82, 1.05, 1.96], "Zr90": [4.12, 4.17, 4.32], "Zr91": [4.14, 7.2, 0.19], "Zr92": [8.63, 7.74, 2.56], "Zr94": [7.23, 2.75, 3.99], "Zr96": [1.52, 7.79, 2.78], "Zr97": [9.64, 1.88, 1.87], "Zr98": [7.62, 6.18, 5.49], "Zr99": [4.67, 1.25, 5.8], "Zr100": [6.94, 10.37, 1.48], "Zr101": [6.71, 9.67, 4.79], "Zr102": [10.65, 7.63, 5.86], "Zr103": [9.83, 1.86, 8.81], "Zr104": [4.6, 0.5, 9.0], "Zr105": [0.43, 4.95, 7.61], "Zr106": [4.53, 2.75, 1.22], "Zr107": [10.3, 4.48, 3.95], "Zr108": [1.96, 4.85, 1.83], "P110": [11.7, 1.91, 10.97]}}, {"charge": "−1", "unpaired_electrons": 0, "lowest_of_the_charges_tried_at_fermi_levels": "above 4.02 eV", "formation_energy_in_r2scan_ev": 8.38, "correction_included_in_hse06_ev": 0.12, "bonds_of_the_added_P": "Al at 2.30, Al at 2.44, Zr at 2.66, Zr at 2.78, Zr at 2.98 Å", "unpaired_electrons_tried_in_either_method": [0], "starts": {"HSE06": 2, "r²SCAN": 19}, "largest_force_ev_per_angstrom": 0.018, "relaxed_positions_of_atoms_that_moved_over_0.15_angstrom": {"Al1": [3.48, 4.25, 9.23], "Al2": [6.26, 5.35, 1.19], "Al3": [6.7, 8.7, 7.94], "Al5": [7.25, 2.58, -0.36], "Al6": [2.79, 7.97, 7.84], "Al7": [9.31, 10.06, 7.13], "Al8": [7.48, 7.17, 10.51], "Al11": [2.04, 1.98, 9.27], "Al12": [5.16, 7.06, 3.59], "Al13": [9.19, 9.33, 10.21], "Al14": [8.34, 4.81, 8.17], "Al15": [10.38, 1.97, 5.53], "Al16": [10.08, 9.95, 3.74], "Al17": [1.72, 9.91, 0.12], "Al18": [3.23, 9.02, 5.25], "O21": [9.21, 7.55, 11.17], "O22": [10.12, 9.59, 5.44], "O23": [6.93, 4.88, 7.0], "O24": [3.05, -0.08, 4.17], "O25": [10.29, 8.58, 7.65], "O26": [5.02, 6.2, 2.1], "O27": [9.24, 6.01, 6.91], "O28": [6.19, 1.11, -0.09], "O29": [7.54, 1.66, 2.25], "O30": [6.39, 7.3, 6.93], "O31": [5.73, -0.48, 3.03], "O32": [5.98, 6.5, -0.19], "O33": [1.89, 3.84, 8.55], "O34": [9.86, 3.84, 8.37], "O35": [9.48, 3.9, 2.05], "O37": [4.59, 9.07, 0.89], "O38": [6.71, 1.08, 4.94], "O39": [6.8, 7.67, 4.04], "O40": [3.84, 8.25, 3.59], "O41": [0.64, 4.37, 0.53], "O42": [8.85, 10.4, 0.96], "O43": [0.21, 9.05, -0.25], "O44": [5.15, 9.29, 8.54], "O45": [1.03, 1.24, 5.41], "O47": [3.75, 6.55, 8.65], "O48": [0.9, 3.44, 3.45], "O49": [7.44, 3.12, 8.56], "O51": [10.65, 3.64, 5.9], "O52": [9.44, 1.24, 6.79], "O53": [9.24, 6.94, 4.49], "O54": [0.82, 1.33, 8.12], "O55": [1.26, 7.0, 7.5], "O56": [3.64, 4.66, 0.38], "O57": [2.74, 0.24, 9.57], "O58": [-0.09, 6.2, 9.44], "O59": [3.16, 3.38, 2.55], "O60": [7.16, 8.39, 1.33], "O61": [10.97, 0.65, 2.95], "O62": [7.85, 5.95, 1.71], "O63": [2.23, 8.33, 9.53], "O64": [4.84, 4.2, 8.15], "O66": [2.18, 9.42, 1.81], "O67": [2.4, 6.79, 1.24], "O68": [2.73, 5.78, 3.72], "O69": [3.74, 2.49, 9.77], "O70": [8.76, 2.37, 10.53], "O71": [9.16, -0.02, 8.85], "O72": [9.34, 2.29, 4.09], "O74": [7.74, 8.47, 9.33], "O75": [3.34, 2.41, 4.78], "O76": [5.63, 3.19, 5.59], "O78": [8.12, 4.53, 4.49], "O80": [8.17, 5.6, 9.72], "O81": [10.57, 8.53, 2.84], "O82": [5.63, 3.54, 2.96], "O83": [8.33, 9.72, 3.44], "O84": [4.91, 9.76, 5.7], "O86": [7.67, 9.52, 6.69], "O87": [3.25, 4.96, 6.09], "O89": [3.84, 1.04, 1.97], "Zr90": [4.1, 4.19, 4.3], "Zr91": [4.1, 7.3, 0.19], "Zr92": [8.62, 7.72, 2.57], "Zr94": [7.23, 2.75, 3.97], "Zr96": [1.53, 7.78, 2.79], "Zr97": [9.64, 1.87, 1.87], "Zr98": [7.61, 6.18, 5.51], "Zr100": [6.88, 10.35, 1.47], "Zr101": [6.73, 9.67, 4.81], "Zr102": [10.66, 7.62, 5.89], "Zr103": [9.88, 1.83, 8.87], "Zr104": [4.61, 0.52, 8.95], "Zr105": [0.41, 4.96, 7.64], "Zr106": [4.52, 2.75, 1.22], "Zr107": [10.29, 4.47, 3.96], "Zr108": [1.94, 4.84, 1.82], "P110": [11.67, 1.53, 10.98]}}]}